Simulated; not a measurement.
{"material": "amorphous CaMgSi₂O₆", "defect": "Cu in place of Mg", "method": "These results are calculated by density functional theory, in the hybrid HSE06 unless a key names another functional. The film is modelled by 6 periodic cells, with no surface, which were chosen from 8 for a low energy, a wide gap and few dangling bonds. First the learned potential PET-MAD-S 1.6 quenched them from the melt at about 70 K/ps, with springs to keep hot anions from pairing. r²SCAN then aged each by keeping whichever of over 100 local disturbances lowered it, and r²SCAN+rVV10 relaxed it to zero stress. Plain r²SCAN then relaxed its atoms once more. Each site is a random Mg atom of a cell. The film only relaxes about the defect, and isn't melted or annealed with it, so an impurity that was there during growth may be bonded otherwise. Our plane-wave PAW DFT code relaxed each charge at fixed volume and spin, first in r²SCAN (500 eV) from distorted starts and from the neighbouring charges' structures, and then in HSE06 (450 eV) from the best of those, at the k-point (¼, ¼, ¼), with Γ too for the band edges. Spin–orbit coupling and zero-point motion are left out. Charged cells have Kumagai and Oba's correction, and vertical levels that of Gake et al., both in our own code, with the film's dielectric constants from perturbation theory in r²SCAN, at Γ in one to three of its cells.", "known_error": "In our tests, mostly on vacancies, H and main-group guests in oxides and nitrides, a site's thermodynamic level in HSE06 moved by 0.05 eV in VASP at the same structures (root mean square), by 0.2 in a cell four times as large, and by 0.2 with 60% more starts, which moved a mean of six sites by 0.1. Most hardly moved, and a few by 1 eV or more. Those starts moved HSE06's vertical levels by 0.4 eV, and formation energies in both HSE06 and r²SCAN by 0.2, apart from two sites in Si₃N₄. Where we compared them, HSE06's gaps of such cells lay from about 1.5 eV under measured ones (SiO₂ and AlN) to about 1 over (Nb₂O₅), so whether a level near an edge is in a real film's gap isn't settled.", "check_against_measurements": "In HSE06, eleven vertical levels in amorphous oxides were 0.9 eV from measured absorption, photoemission and detrapping energies (root mean square), which misses our bar of 0.6, though an absorption also has the attraction that these leave out. The error in a change was 1.2 eV, against 2.1 for predicting none. HSE06's thermodynamic levels in two silicate glasses failed against redox potentials in melts: under 80% of pairs were in order, and changes were worse than predicting none. A melt compensates each charge and these cells don't, and the errors follow the defect's charge, by about 1 eV for each unit.", "warnings": ["Some of these results are doubtful; see the notes after them."], "definitions": "A level is the Fermi level at which two relaxed charges are equal in energy, whatever barrier lies between them. A vertical level keeps the atoms of its first charge, and has no attraction between electron and hole. Each method's edges are its own highest filled and lowest empty levels of the same cell with nothing added. They can be tail states, and they and the film's own traps can lie on the miscoordinated atoms that a fast quench leaves. U is the level at which a charge gains an electron less that at which it loses one. It is given only at sites where every carrier is on or beside the defect, and the spin on the Cu changes in both steps with no bond between anions made or broken, so its mean needn't be the difference of the mean levels. A carrier counts as spread if under about half of it lies in a sphere of 15 atoms' volume. So small a cell can't hold a shallow, hydrogen-like state. A state with no unpaired electron is spin-restricted. Each method has its own state of each charge, which is the lowest that it found, except that one with a spread carrier has to be 0.7 eV lower to count, and one with a carrier trapped elsewhere 0.5 eV. Charges that weren't tried can be lower, as the film itself can trap further carriers. A bond is any contact within 0.45 Å of the covalent radii's sum that no third atom bridges at over 80°. Formation energies have the Fermi level at the method's own valence edge, and exchange atoms with fcc Cu and hcp Mg. They leave out what the glass itself gained, where undoing the defect shows a gain. If the Cu held all the change, its formal valence would be the charge plus 2. An atom's spin or share is that in its Voronoi cell.", "charges_tried": ["+1", "0", "−1"], "site": "2 of 6", "place_angstrom": [6.17, 10.83, 6.07], "bonds_of_the_Mg_that_was_there_in_r2scan": "O at 1.92, O at 1.95, O at 1.99, O at 2.00 Å", "the_host_cells_atoms_by_number_of_bonds_in_r2scan": {"Ca": {"5": 3, "6": 5, "7": 3}, "Mg": {"4": 5, "5": 6}, "O": {"2": 9, "3": 41, "4": 16}, "Si": {"4": 21, "5": 1}}, "structure_before_relaxing_made_from_the_r2scan_host": {"lattice_angstrom": [[10.916, -0.122, -0.062], [-0.125, 11.367, -0.195], [-0.061, -0.194, 11.005]], "positions_angstrom": {"Ca1": [7.55, 8.41, 9.04], "Ca2": [5.87, 8.52, 1.14], "Ca3": [9.68, 10.27, 0.47], "Ca4": [5.03, 11.3, 2.73], "Ca5": [4.55, 0.19, 9.79], "Ca6": [9.97, 0.04, 7.39], "Ca7": [4.34, 5.27, 10.69], "Ca8": [2.79, 11.1, 6.45], "Ca9": [8.53, 0.28, 3.99], "Ca10": [2.56, 2.76, 1.06], "Ca11": [0.23, 5.82, 1.56], "Mg12": [8.27, 5.91, 6.79], "Mg13": [3.51, 3.0, 7.31], "Mg14": [2.06, 3.99, 4.24], "Mg15": [1.91, 9.41, 3.93], "Mg16": [10.62, 3.26, 6.41], "Mg17": [1.49, 9.63, 9.08], "Mg18": [2.41, 7.91, 0.23], "Mg19": [10.42, 2.59, 0.04], "Mg20": [8.84, 5.02, 9.61], "Mg21": [7.03, 7.06, 3.9], "O22": [5.82, 8.93, 3.35], "O23": [6.11, 5.56, 7.05], "O24": [2.16, 9.86, -0.03], "O25": [0.67, 6.61, 10.2], "O26": [10.17, 8.91, 6.42], "O27": [10.77, 3.45, 1.85], "O28": [2.44, 4.23, 6.12], "O29": [8.95, 1.92, 6.21], "O30": [3.73, 0.64, 0.91], "O31": [1.53, 5.12, 8.26], "O32": [0.87, 7.99, 7.97], "O33": [1.25, 0.25, 1.91], "O34": [9.0, 4.14, 7.51], "O35": [4.6, 3.73, 1.07], "O36": [1.58, -0.03, 4.61], "O37": [4.06, 7.04, 1.43], "O38": [8.6, 8.23, 4.37], "O39": [8.13, 8.43, 0.24], "O40": [1.08, 1.72, 10.35], "O41": [7.78, 7.82, 6.78], "O42": [5.46, 9.27, 10.07], "O43": [3.37, 7.87, 3.91], "O44": [9.15, 1.21, 0.62], "O45": [8.64, 3.17, 3.54], "O46": [1.06, -0.16, 8.4], "O47": [6.84, 5.06, 9.49], "O48": [1.63, 7.56, 1.97], "O49": [4.54, 9.89, 5.4], "O50": [0.08, 3.9, 4.6], "O51": [8.09, 10.35, 5.83], "O52": [2.18, 4.82, -0.11], "O53": [7.13, 6.9, 2.01], "O54": [9.38, 6.68, 8.59], "O55": [10.53, 1.39, 3.52], "O56": [6.74, 0.68, 10.49], "O57": [9.73, 7.43, 2.19], "O58": [6.94, 2.54, 1.41], "O59": [7.98, 5.51, 4.82], "O60": [3.58, 7.37, 9.76], "O61": [3.52, 6.45, 6.89], "O62": [8.41, 10.5, 8.95], "O63": [3.03, 1.5, 8.49], "O64": [10.56, 8.85, 9.86], "O65": [6.27, 0.13, 8.07], "O66": [4.47, 4.15, 8.6], "O67": [3.14, 10.11, 2.44], "O68": [1.95, 9.14, 5.95], "O69": [2.57, 5.38, 3.05], "O70": [10.58, 4.06, 9.94], "O71": [4.31, 1.92, 5.89], "O72": [9.77, 9.99, 2.8], "O73": [0.57, 2.19, 7.68], "O74": [5.46, 7.32, 5.29], "O75": [6.42, 4.52, 2.96], "O76": [5.06, 2.31, 3.29], "O77": [6.58, 3.3, 5.18], "O78": [0.99, 6.52, 6.03], "O79": [7.11, 11.32, 1.77], "O80": [6.36, 0.7, 4.76], "O81": [3.43, 9.79, 8.48], "O82": [6.66, 3.04, 7.7], "O83": [8.5, 1.64, 8.71], "O84": [2.1, 2.29, 3.29], "O85": [5.36, 7.97, 7.89], "O86": [9.0, 5.64, 11.42], "O87": [11.2, 8.17, 4.28], "Si88": [5.54, 2.09, 4.88], "Si89": [1.19, 0.97, 3.42], "Si90": [8.63, 8.83, 5.91], "Si91": [10.26, 3.02, 3.32], "Si92": [7.48, 4.16, 4.14], "Si93": [7.57, 1.14, 0.92], "Si94": [2.95, 6.87, 2.62], "Si95": [5.7, 3.31, 2.12], "Si96": [5.08, 6.8, 6.8], "Si97": [9.91, 8.52, 3.38], "Si98": [8.23, 2.68, 7.43], "Si99": [2.12, 5.64, 6.83], "Si100": [10.7, 7.46, 9.08], "Si101": [7.5, 0.35, 9.07], "Si102": [1.03, 5.01, 9.79], "Si103": [8.46, 7.11, 1.14], "Si104": [2.51, 10.88, 1.17], "Si105": [0.72, 8.18, 6.21], "Si106": [1.42, 1.39, 8.8], "Si107": [4.73, 8.59, 4.47], "Si108": [4.36, 8.6, 9.08], "Si109": [6.01, 4.41, 8.29], "Cu110": [6.17, 10.83, 6.07]}}, "gap_in_hse06_ev": 5.88, "gap_in_r2scan_ev": 4.75, "levels": [{"charges": "+1/0", "above_valence_edge_in_hse06_ev": 0.55, "below_conduction_edge_in_hse06_ev": 5.33, "above_valence_edge_in_r2scan_ev": -0.54, "notes_on_hse06": ["Here a carrier lies mainly on the film's atoms beyond the defect's first neighbours at charge +1, in a trap that the film has anyway or that the defect made."]}, {"charges": "0/−1", "above_valence_edge_in_hse06_ev": 2.95, "below_conduction_edge_in_hse06_ev": 2.93, "above_valence_edge_in_r2scan_ev": 2.06}], "vertical_levels": [{"from_charge": "0", "to_charge": "−1", "above_valence_edge_in_hse06_ev": 4.52, "below_conduction_edge_in_hse06_ev": 1.36}, {"from_charge": "−1", "to_charge": "0", "above_valence_edge_in_hse06_ev": 1.26, "below_conduction_edge_in_hse06_ev": 4.62}], "states_in_hse06": [{"charge": "+1", "unpaired_electrons": 2, "carriers": "some trapped elsewhere in the film", "lowest_of_the_charges_tried_at_fermi_levels": "below 0.55 eV", "formation_energy_in_r2scan_ev": 5.59, "correction_included_in_hse06_ev": 0.27, "bonds_of_the_added_Cu": "O at 1.90, O at 1.91, O at 2.00, O at 2.02 Å", "atoms_with_most_spin": [{"atom": "O68", "spin": 0.85, "from_the_added_atom_angstrom": 4.6, "bonds": "Si at 1.67, Ca at 2.33 Å"}, {"atom": "Cu110", "spin": 0.8}], "other_minima": [{"uncorrected_energy_over_this_in_hse06_ev": 1.17, "unpaired_electrons": 0, "carriers": "on or beside the defect"}, {"uncorrected_energy_over_this_in_hse06_ev": 1.31, "unpaired_electrons": 0, "carriers": "on or beside the defect"}], "unpaired_electrons_tried_in_either_method": [0, 2], "starts": {"HSE06": 3, "r²SCAN": 18}, "largest_force_ev_per_angstrom": 0.029, "relaxed_positions_of_atoms_that_moved_over_0.15_angstrom": {"Ca4": [5.12, 11.31, 2.57], "Ca8": [2.84, 11.23, 6.34], "Mg15": [1.86, 9.36, 3.51], "O36": [1.66, -0.15, 4.51], "O48": [1.62, 7.72, 2.05], "O65": [6.24, -0.04, 8.09], "O67": [3.25, 10.11, 2.28], "O69": [2.44, 5.46, 3.08], "Si105": [0.58, 8.09, 6.24]}}, {"charge": "0", "unpaired_electrons": 1, "carriers": "on or beside the defect", "lowest_of_the_charges_tried_at_fermi_levels": "above 0.55 eV and below 2.95 eV", "formation_energy_in_r2scan_ev": 5.04, "bonds_of_the_added_Cu": "O at 1.90, O at 1.91, O at 2.00, O at 2.02 Å", "atoms_with_most_spin": [{"atom": "Cu110", "spin": 0.8}], "other_minima": [{"uncorrected_energy_over_this_in_hse06_ev": 0.27, "unpaired_electrons": 1}], "unpaired_electrons_tried_in_either_method": [1], "starts": {"HSE06": 3, "r²SCAN": 13}, "largest_force_ev_per_angstrom": 0.006, "relaxed_positions_of_atoms_that_moved_over_0.15_angstrom": {"O65": [6.25, -0.03, 8.08]}}, {"charge": "−1", "unpaired_electrons": 0, "carriers": "on or beside the defect", "lowest_of_the_charges_tried_at_fermi_levels": "above 2.95 eV", "formation_energy_in_r2scan_ev": 7.1, "correction_included_in_hse06_ev": 0.17, "bonds_of_the_added_Cu": "O at 1.86, O at 1.93, O at 2.32 Å", "unpaired_electrons_tried_in_either_method": [0, 2], "starts": {"HSE06": 1, "r²SCAN": 16}, "largest_force_ev_per_angstrom": 0.023, "relaxed_positions_of_atoms_that_moved_over_0.15_angstrom": {"Ca1": [7.37, 8.66, 8.8], "Ca2": [5.8, 8.68, 1.08], "Ca3": [9.29, 10.28, 0.29], "Ca6": [9.97, 0.23, 7.57], "Ca8": [2.63, 10.99, 6.5], "Ca9": [8.67, 0.34, 4.3], "Ca11": [-0.04, 5.88, 1.55], "Mg12": [8.5, 6.13, 6.71], "Mg13": [3.71, 2.86, 7.37], "Mg14": [2.27, 3.9, 4.31], "Mg17": [1.4, 9.63, 9.23], "Mg18": [2.45, 7.8, 0.33], "Mg21": [6.98, 7.19, 3.83], "O23": [6.24, 5.67, 7.12], "O24": [2.11, 9.74, 0.07], "O26": [10.11, 7.67, 6.08], "O28": [2.55, 4.02, 6.23], "O34": [9.08, 4.23, 7.42], "O38": [8.55, 8.35, 4.13], "O39": [7.86, 8.35, -0.08], "O41": [7.75, 8.03, 6.62], "O42": [5.33, 9.36, 10.0], "O45": [8.8, 3.4, 3.55], "O48": [1.67, 7.11, 1.96], "O49": [4.24, 9.9, 5.23], "O50": [0.26, 3.93, 4.63], "O51": [9.13, 10.25, 5.81], "O53": [7.05, 7.0, 1.93], "O56": [6.65, 1.07, 10.39], "O57": [9.6, 7.74, 1.79], "O58": [6.94, 2.4, 1.7], "O61": [3.65, 6.31, 6.97], "O62": [8.34, 10.7, 9.07], "O68": [1.68, 9.04, 5.95], "O69": [3.07, 5.22, 3.24], "O71": [4.48, 1.89, 5.93], "O72": [9.32, 10.26, 2.53], "O78": [1.26, 6.33, 6.07], "O79": [6.83, 11.12, 1.32], "O80": [6.47, 0.69, 4.65], "O81": [3.26, 9.73, 8.48], "O82": [6.71, 3.12, 7.6], "O83": [8.52, 1.8, 8.65], "O86": [8.85, 5.62, 11.39], "O87": [11.13, 8.6, 3.68], "Si90": [8.88, 8.69, 5.7], "Si94": [3.07, 6.69, 2.64], "Si97": [9.75, 8.82, 3.03], "Si98": [8.28, 2.8, 7.34], "Si99": [2.3, 5.44, 6.93], "Si101": [7.46, 0.57, 9.06], "Si103": [8.28, 7.17, 0.94], "Si105": [0.79, 7.85, 6.44], "Cu110": [5.56, 10.84, 6.28]}}], "notes_on_the_results": {"warnings": ["HSE06 often shares a hole between two O in silica, as at five of our six sites of Al there, where spin resonance finds it on one."]}}